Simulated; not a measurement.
{"formula": "C12H12ClNO3", "space_group": "P-1", "property": "orbital make-up of the electronic states", "method": {"name": "r²SCAN+rVV10, with Löwdin's projections of the states", "program": "our DFT code", "known_error": "In our tests on 61 crystals, our DFT code and VASP agreed within 0.05 eV on a centre and 1 point on a share nine times in ten, but another choice of orbitals often changes a share by 10 to 60% of itself, and typically moves a centre by 0.1 eV, or by 0.3 for an early metal's d and 0.7 for a metal's p."}, "notes": ["Our DFT code projects the states on free atoms' orbitals, made orthogonal by Löwdin's method, and our own script averages over energy, so counts and shares are approximate.", "A shell's centre is the mean energy of the middle 80% of its filled states, over all its element's atoms, and its marks are the means around their 10% and 90% points. Its count includes its share of the bonds, so a formally empty shell has one too.", "Energies are from the valence-band top, and states are counted down to −12 eV. A shell may have gaps between its marks, so its centre is a mean and needn't be a level. Weight in a distant band can pull a mark far out, and the centre too.", "The shares of the highest filled and the lowest empty state are means over any states that are degenerate with them. Those within 0.3 eV can differ, since a flatter band nearby can outweigh that state.", "The rest of the states lies in shells that aren't named, such as most elements' outer s, or in no orbital, as between the atoms.", "The remaining notes are on the crystal's structure and ground state.", "In a crystal of molecules, the gap in r²SCAN+rVV10 was typically 35 to 45% narrower than by G₀W₀ in our tests."], "caution": "Some of these results are doubtful; see the notes after them.", "structure": {"cell": {"a": 6.141, "b": 6.883, "c": 14.126, "alpha": 106.61, "beta": 92.55, "gamma": 102.85}, "sites": [["C", "2i", -0.006, 0.2405, 0.1589], ["C", "2i", 0.0907, 0.7628, 0.9403], ["C", "2i", 0.0732, 0.7648, 0.5031], ["C", "2i", 0.1212, 0.2708, 0.6873], ["C", "2i", 0.1336, 0.776, 0.7672], ["C", "2i", 0.1117, 0.7942, 0.3377], ["C", "2i", 0.1603, 0.3029, 0.5219], ["C", "2i", 0.1892, 0.791, 0.6016], ["C", "2i", 0.2073, 0.8111, 0.4313], ["C", "2i", 0.228, 0.2819, 0.7864], ["C", "2i", 0.2544, 0.3217, 0.6159], ["C", "2i", 0.4058, 0.7571, 0.0395], ["H", "2i", 0.1061, 0.2212, 0.831], ["H", "2i", 0.1158, 0.2484, 0.3385], ["H", "2i", 0.219, 0.8362, 0.284], ["H", "2i", 0.2733, 0.3426, 0.4697], ["H", "2i", 0.3136, 0.7972, 0.7789], ["H", "2i", 0.3125, 0.4427, 0.829], ["H", "2i", 0.323, 0.6055, 0.0471], ["H", "2i", 0.3572, 0.1932, 0.7765], ["H", "2i", 0.3821, 0.8824, 0.1026], ["H", "2i", 0.3875, 0.8659, 0.4506], ["H", "2i", 0.4353, 0.3759, 0.6348], ["H", "2i", 0.4166, 0.2307, 0.9679], ["O", "2i", 0.026, 0.25, -0.0065], ["O", "2i", 0.3124, 0.7778, 0.9485], ["O", "2i", 0.3938, 0.8298, 0.6197], ["N", "2i", 0.0515, 0.7686, 0.6751], ["Cl", "2i", 0.2811, 0.2739, 0.1794]], "relaxed_in": "r²SCAN+rVV10", "starting_structure": "a measured one from the Crystallography Open Database"}, "values": {"filled_shells": {"C 2p": {"electrons_per_atom": 2.7, "centre_eV": -4.86, "lower_mark_eV": -9.1, "upper_mark_eV": -1.1}, "H 1s": {"electrons_per_atom": 0.7, "centre_eV": -5.48, "lower_mark_eV": -9.9, "upper_mark_eV": -2.7}, "O 2p": {"electrons_per_atom": 4.5, "centre_eV": -3.53, "lower_mark_eV": -7.2, "upper_mark_eV": -1.0}, "N 2p": {"electrons_per_atom": 3.6, "centre_eV": -6.4, "lower_mark_eV": -10.6, "upper_mark_eV": -1.0}, "Cl 3p": {"electrons_per_atom": 5.0, "centre_eV": -3.35, "lower_mark_eV": -6.7, "upper_mark_eV": -1.6}}, "shares_within_0.3_eV_of_the_valence_band_top_percent": {"C 2p": 51, "N 2p": 18, "Cl 3p": 16, "O 2p": 13, "H 1s": 1, "the rest": 2}, "shares_within_0.3_eV_of_the_conduction_band_bottom_percent": {"C 2p": 73, "O 2p": 19, "H 1s": 2, "Cl 3p": 1, "the rest": 4}, "shares_of_the_highest_filled_state_percent": {"C 2p": 54, "N 2p": 19, "Cl 3p": 15, "O 2p": 10, "H 1s": 1, "the rest": 2}, "shares_of_the_lowest_empty_state_percent": {"C 2p": 72, "O 2p": 21, "H 1s": 1, "Cl 3p": 1, "the rest": 4}}, "ground_state": {"method": "r²SCAN+rVV10", "program": "our DFT code", "energy_above_hull_meV_per_atom": 240, "magnetic_order": "none"}, "notes_on_the_results": {"notes": ["What a shell has below the lowest energy that is counted, as in the 2s bands of N, O and F, is left out, so its count can be short. That limit may run through a band here, so the marks and centres of N 2p may depend on it.", "The remaining notes are on the crystal's structure and ground state.", "Its volume ends 9% smaller than in the measured structure from which it began. The calculation leaves out thermal and zero-point expansion."]}, "run_times": {"this_property": ["Our DFT code, r²SCAN+rVV10 single point with density of states (58 atoms, 60 k-points, 450-point k-mesh for the density of states): 2.6 min on 16 vCPUs (AMD EPYC)."]}}